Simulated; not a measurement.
{"formula": "PdPt2B", "space_group": "Pnma", "property": "electric field gradients and quadrupole couplings", "method": {"name": "r²SCAN", "program": "our DFT code", "known_error": "These runs use's own PAW data, which differ from the ground state's."}, "notes": ["The gradients are for atoms at rest. Vzz is the tensor's principal value of largest size. A coupling is the size of eQVzz/h, for the isotope's tabulated quadrupole moment Q (Stone, IAEA, INDC(NDS)-0833, 2021).", "Spin–orbit coupling is left out, which can move the gradients at and beside Pt. In our tests it moved some heavy elements' by next to nothing, and Bi's in Bi₂Se₃ by over half.", "We haven't compared a gradient at Pt with measurement, so the known error doesn't cover it."], "caution": "Some of these results are doubtful; see the notes after them.", "values": {"sites": {"Pd": {"Vzz_1e21_V_per_m2": 5.06, "asymmetry": 0.27, "isotope": "105Pd", "quadrupole_coupling_size_MHz": 80.8, "highest_NQR_line_MHz": 23.9}, "Pt": {"Vzz_1e21_V_per_m2": 5.91, "asymmetry": 0.31, "Vzz_axis": "at 21° to its shortest bond (to B)"}, "B": {"Vzz_1e21_V_per_m2": 0.65, "asymmetry": 0.76, "isotope": "11B", "quadrupole_coupling_size_MHz": 0.64, "highest_NQR_line_MHz": 0.349}}}, "structure": {"cell": {"a": 5.565, "b": 7.898, "c": 4.802}, "sites": [["Pd", "4c", 0.0329, 0.25, 0.1826], ["Pt", "8d", 0.1812, 0.0715, 0.6929], ["B", "4c", 0.4001, 0.25, 0.9048]], "relaxed_in": "r²SCAN", "starting_structure": "a calculated one from the Open Quantum Materials Database"}, "ground_state": {"method": "r²SCAN", "program": "our DFT code", "energy_above_hull_meV_per_atom": 5, "magnetic_order": "none"}, "notes_on_the_results": {"notes": ["By Löwdin's projections in our DFT code, Pt's d orbitals hold 8.92 electrons, and dxy + dx²−y² − (dxz + dyz)/2 − dz² is +0.09, with z along the axis of Vzz. These counts move charge from anions to cations, so they compare only between sites with like neighbours, and to about 0.03 electron. A positive imbalance makes Vzz more positive, but uneven p orbitals, which aren't counted, often outweigh it.", "The gradient at Pd and Pt is what is left of large parts that cancel. In our repeats of gradients over 0.3 × 10²¹ V/m² that passed our other checks, our DFT code's and VASP's sizes differed by over a quarter at 3 of 36 sites of Pd.", "At Pd and B, a coarser mesh of k-points may change the gradient by up to a quarter, or by 0.04 × 10²¹ V/m² where it is small."]}, "run_times": {"this_property": ["Our DFT code, r²SCAN single point with electric field gradients (16 atoms, 864 k-points): 2.4 min on 4 vCPUs (Intel Xeon).", "Our DFT code, r²SCAN single point with electric field gradients on a coarser k-mesh as a check (16 atoms, 420 k-points): 82 s on 4 vCPUs (Intel Xeon).", "Our DFT code, r²SCAN single point (16 atoms, 420 k-points): 32 s on 16 vCPUs (Intel Xeon).", "Together these used 24 vCPU-minutes."]}}